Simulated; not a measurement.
{"formula": "Eu2CdZn", "space_group": "P4/mmm", "property": "Mössbauer parameters", "of": {"nucleus": "151Eu"}, "method": {"name": "r²SCAN", "program": "dft", "known_error": "In our tests its isomer shifts missed 26 measured ones by 1.3 mm/s on average, of a range of 14."}, "notes": ["The parameters are for atoms at rest. Velocities are for the γ ray of 21.54 keV. The coupling is eQVzz, for the ground level's tabulated quadrupole moment Q of +903 mb (Stone, IAEA, INDC(NDS)-0833, 2021).", "The isomer shift is against EuF₃, from the density at the nucleus by a straight line that is fitted to the measured shifts of 26 sites. It spreads the shifts of Eu(II) about half as widely again as they are measured. For Eu(III) it has held only in oxides and a fluoride. Beside Cl and Br, r²SCAN left that ion partly divalent, and its shift 4 mm/s too low. We haven't compared this nucleus's calculated couplings with measured ones.", "Spin–orbit coupling is left out, which can move the gradients at and beside Eu. In our tests it moved some heavy elements' by next to nothing, and Bi's in Bi₂Se₃ by over half.", "The gradients are those of the magnetic state, whose order, uneven filling of the orbitals or slight distortion can give a site a gradient or an asymmetry that the structure's symmetry forbids.", "In a metal, Eu that is really trivalent or of intermediate valence can come out too nearly divalent, with a shift that is several mm/s too low.", "The remaining notes are on the crystal's structure and ground state.", "r²SCAN puts Eu's filled 4f levels too high, which narrows the gap of a compound of divalent Eu or closes it, and its volume can be 5% too small.", "r²SCAN can choose the wrong magnetic order in a metal."], "caution": "The crystal's structure or ground state is in some doubt; see the notes after the results.", "structure": {"cell": {"a": 3.817, "c": 7.606}, "sites": [["Eu", "2g", 0, 0, 0.2648], ["Cd", "1c", 0.5, 0.5, 0], ["Zn", "1d", 0.5, 0.5, 0.5]], "relaxed_in": "r²SCAN", "starting_structure": "a calculated one from the Alexandria database"}, "values": {"sites": {"Eu": {"isomer_shift_mm_per_s": -6.7, "quadrupole_coupling_mm_per_s": -1.63, "Vzz_1e21_V_per_m2": -1.3, "asymmetry": 0, "Vzz_axis": "along c (towards a neighbouring Eu)"}}}, "ground_state": {"method": "r²SCAN", "program": "dft", "energy_above_hull_meV_per_atom": 2, "magnetic_order": "antiferromagnetic"}, "notes_on_the_results": {"notes": ["No hyperfine field is given, since in our tests at Eu and Gd its contact part was 3 to 8 times the whole measured field.", "The remaining notes are on the crystal's structure and ground state.", "Learned potentials relaxed some other structures of this formula and put them higher, and DFT didn't calculate them, so one may still be lower."]}, "run_times": {"this_property": ["r²SCAN single point with electric field gradients, 2 runs (8 atoms, spin-polarised): 18 s (1,792 k-points) and 32 s (864 k-points) on 16 vCPUs."]}}